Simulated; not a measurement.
{"formula": "YbBr2", "space_group": "Pbcn", "property": "refractive index and optical absorption", "method": {"name": "r²SCAN+rVV10 by independent particles, moved to HSE06's gap, without excitons, local fields, phonons or spin–orbit coupling", "program": "dft", "known_error": "We have no test on compounds of ytterbium, and in our tests on 54 other crystals with direct gaps over 1.2 eV, it missed the refractive index measured below the gap by 3% on average."}, "notes": ["The onsets share the error of HSE06's gap. In our tests on two compounds of divalent ytterbium, HSE06's gap without spin–orbit coupling was 0.3 and 0.85 eV narrower than the measured one.", "HSE06 puts ytterbium's filled 4f levels too high, so a gap that starts from them is too narrow, and far too narrow with the coupling.", "The remaining notes are on the crystal's structure and ground state.", "A real form can lie above another if it is made at high pressure or temperature. DFT can also misrank two forms, as r²SCAN puts rutile above anatase, and hcp Co above bcc.", "r²SCAN binds trivalent Yb too weakly, by about 0.6 eV for each Yb atom beyond its usual error, and divalent YbCl₂ by 0.4, in our tests against measurement.", "r²SCAN puts ytterbium's filled 4f states too high, so the real gap may be much wider than r²SCAN's.", "With spin–orbit coupling a gap in r²SCAN+rVV10 is usually too narrow, so it needn't be nearer the real one than the gap without."], "caution": "Some of these results are doubtful; see the notes after them.", "structure": {"cell": {"a": 6.518, "b": 8.106, "c": 7.204}, "sites": [["Yb", "4c", 0, 0.1417, 0.25], ["Br", "8d", 0.2476, 0.1112, 0.5781]], "relaxed_in": "r²SCAN+rVV10", "starting_structure": "a calculated one from the Materials Project"}, "values": {"refractive_index_at_long_wavelengths": 1.86, "electronic_permittivity": 3.44, "refractive_index_at_589_nm": 1.91, "refractive_index_at_589_nm_by_polarisation": {"along a": 1.89, "along b": 1.91, "along c": 1.93}, "birefringence_at_long_wavelengths": 0.035, "birefringence_at_589_nm": 0.046, "abbe_number": 18, "onset_of_direct_absorption_at_1_per_μm_eV": 3.44, "onset_above_band_gap_eV": 0.25, "onset_of_direct_absorption_at_10_per_μm_eV": 3.81, "direct_absorption_at_589_nm_per_μm": 0, "efficiency_of_an_ideal_solar_cell_0.5_μm_thick_by_direct_absorption_percent": 1.9}, "ground_state": {"method": "r²SCAN+rVV10", "program": "dft", "energy_above_hull_meV_per_atom": 15, "magnetic_order": "none"}, "notes_on_the_results": {"notes": ["The shift to HSE06's gap, of 2.21 eV, is probably set by d or f levels. It would then be false for the other transitions, and this spectrum far from the real one.", "Every transition is moved up by 2.21 eV, which makes the least direct gap 3.19 eV, as in HSE06. That is also its band gap.", "The transition across r²SCAN+rVV10's least direct gap, at Γ, is weak: its Kane energy 2|p|²/m is 0.14 eV, as a mean over polarisations (0.14 along a, 0.15 along b and 0.13 along c). That is summed over the 3 transitions within about 0.03 eV of the lowest. No transition at that point up to 3.0 eV higher has a mean Kane energy of 1 eV.", "The polarisations' onsets lie close together: their spread, from where one reaches 1 per μm to where all do, is 0.04 eV.", "Up to 10 eV, the mean ε₂, smoothed, has a peak of 2.5 at 4.3 eV.", "Sunlight (AM1.5G) offers 1.1 mA/cm² above the band gap of 3.19 eV, of which a film 500 nm thick on a mirror, with no reflection at its front, absorbs 0.7. With only the radiative loss of a perfect absorber with that gap, a film's efficiency would be 1.9%. That is as uncertain as the absorption near the edge.", "The shift exceeds the gap that it corrects, so the strength of the absorption near the edge is uncertain. r²SCAN+rVV10 misplaces the f levels of Yb, so the transitions from or to them are unreliable.", "Spin–orbit coupling, which is left out, narrows the least direct gap by 0.62 eV, and may move the onsets by as much. The Abbe number would be lower, with the edge so near to blue light. A solar cell's efficiency could be far from this one.", "The remaining notes are on the crystal's structure and ground state.", "The crystal lies 15 meV per atom above another structure of this formula, one built by analogy with a form of YbI₂, in space group P-3m1."]}, "run_times": {"this_property": ["HSE06 single point with band energies (12 atoms, 54 k-points, bands at 6 k-points): 5.2 min on 16 vCPUs (AMD EPYC).", "r²SCAN+rVV10 single point with independent-particle optics, 2 runs (12 atoms, 96 k-points): 40 s (1 k-point for the optics, 40 empty bands) and 11 min (87 empty bands) on 4 vCPUs (AMD EPYC).", "Together these used 2.2 vCPU-hours."]}}